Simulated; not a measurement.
{"formula": "CaPdIn4", "space_group": "Cmcm", "property": "surface energy and work function", "of": {"face": "(0 1 0)", "termination": "half a plane of In, with In at 1.10 Å beneath it as cut"}, "method": {"name": "r²SCAN on a slab", "program": "dft", "known_error": "In our r²SCAN tests, work functions were 0.2 eV too low on average and up to 0.7 (37 faces of 16 crystals), and five elements' mean surface energies within 21% of measurement; compounds' are untested."}, "notes": ["The surface stress is rough: in our test on one face of a metal, it went from 0.8 to 1.9 N/m with the mesh and the thickness.", "The cut leaves half of one plane on each side, and a face that ends in a whole plane can have very different values.", "The cut breaks 17.7 Ca–In (3.23 to 3.63 Å) and 17.7 In–In (3.08 to 3.13 Å) bonds per nm², for the two new faces together.", "The slab is bare and stoichiometric. A learned potential (PET-OMat) chose its cut and starting positions, from which r²SCAN relaxed it. A reconstruction may have been missed, and no other thickness was tried."], "values": {"surface_energy_J_per_m2": 0.81, "work_function_eV": 4.12, "tensile_surface_stress_averaged_over_directions_N_per_m": 0.7, "outer_atoms_move_out_from_slab_middle_A": {"In": -0.19}}, "structure": {"cell": {"a": 4.491, "b": 16.724, "c": 7.55}, "sites": [["Ca", "4c", 0, 0.3724, 0.25], ["Pd", "4c", 0, 0.7263, 0.25], ["In", "4a", 0, 0, 0], ["In", "4c", 0, 0.5655, 0.25], ["In", "8f", 0, 0.183, 0.0495]], "relaxed_in": "r²SCAN", "starting_structure": "a calculated one from the Materials Project", "slab": {"atoms": 48, "thickness_A": 16.7, "surface_cell": {"a": 7.55, "b": 8.98, "gamma": 90.0}}}, "ground_state": {"method": "r²SCAN", "program": "dft", "energy_above_hull_meV_per_atom": 11, "magnetic_order": "none"}, "notes_on_the_results": {"notes": ["Another cut of this face gives 0.83 J/m², as the mean of its two sides."]}, "run_times": {"this_property": ["The learned potential PET-OMat, first guess at the structure, which DFT may not use (12 atoms): 12 s on 4 vCPUs (AMD EPYC).", "The learned potential PET-OMat, screening and relaxations of candidate slabs, 3 runs (at most 112 atoms): from 36 s (1 face) to 4.7 min (14 faces) on 16 vCPUs, summing to 6.1 min.", "r²SCAN relaxation in a fixed cell, 4 runs (cell with vacuum, 5 steps): from 44 s (24 atoms, 45 k-points) to 2.1 min (48 atoms, 20 k-points) on 16 vCPUs (AMD EPYC), summing to 4.9 min.", "r²SCAN single point, 8 runs: from 30 s (12 atoms, 832 k-points) to 1.8 min (48 atoms, 35 k-points, cell with vacuum) on 16 vCPUs (AMD EPYC), summing to 9.4 min.", "Together these used 5.4 vCPU-hours.", "These runs were for 4 cuts of its faces together."]}}